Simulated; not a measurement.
{"material": "amorphous Al₀.₉Y₀.₁O₁.₅ on monolayer MoS₂", "family": "amorphous insulators on monolayer channels", "design": {"channel": "MoS2", "host": "Al", "guest": "Y", "share": 0.1, "nitrogen": 0}, "what": "one periodic stack of amorphous Al₀.₉Y₀.₁O₁.₅ and monolayer MoS₂, with two interfaces", "formula": "Al47Mo12Y5H8O82S24", "method": "A stack is periodic, with one perfect trigonal prismatic sheet of 12 formula units between the two faces of a film of the insulator. The film was melted and quenched alone by the learned potential PET-MAD, with every mass set to 25 u, and four hydrogens on each face, which extra anions balance (two H₂O in an oxide). Restraints kept it within 21 Å, the anions apart, and each hydrogen on an anion near its face. That potential, with D3's dispersion, laid the sheet on the film and set the stack's height. Then r²SCAN+rVV10 relaxed its atoms for up to about eight steps at Γ, and r²SCAN at one other k-point lined up the sheet and the film's middle by the potentials at their atoms. The insulator's edges are medians over 6 cells of the glass alone, which PET-MAD quenched and r²SCAN relaxed. They are from PBE0 with 1/ε∞ of exact exchange, in one snapshot of PET-MAD's zero-point and 300 K vibrations. The sheet is cut from the 2H crystal, as r²SCAN+rVV10 relaxes that. Its edges are the free sheet's in HSE06, each moved as spin–orbit coupling moves r²SCAN's. The code is our DFT code, but for the crystal, the spin–orbit shifts and the glass's ε∞, which are VASP's.", "check_against_measurements": {"summary": "This method failed its check, against 20 barriers for holes by photoemission on MoS₂ and WS₂ of one or more layers. A change of insulator was 1.31 eV off (root mean square), where 0.5 was allowed and predicting no change gives 1.28. The values were 1.0 eV off, and the worst, one each of TiO₂ and ZnO, 2.5 eV. Three changes of channel on silica were 0.95 eV off, against 0.57. Six conduction edges by internal photoemission were from 0.4 eV too low to 1.4 eV too high. These figures are from before hydrogen was tethered to the anions in the melt. The channel's gap, which the barrier for electrons subtracts, is unchecked, as are the density, the permittivity and the bonds.", "properties": {}}, "caveats": ["The barriers rest on the dipoles of the film's faces, which the potential and the assumed amount of hydrogen set, and the standard errors leave that out. The potential feels no long-range field, and nothing keeps a film unpolarised. So a stack's barriers are for the film's middle, between faces whose own can differ by 2 eV. An insulator that is grown on a sheet may meet it quite differently, and its screening of the sheet's gap isn't included.", "A stack has a gap if r²SCAN gives it over 0.3 eV at its one k-point. The others are averaged in, and the mean is unsound if they are the majority.", "By our own rule, a cell is partly crystallised if its cations' strongest Bragg peak is over half a perfect crystal's. Glassy ones have 0.15 to 0.4 of it, and some lie between.", "The hybrid's gaps of these glasses can miss those of real films by about 2 eV either way. Silica's is 9.9 eV against a measured 8.9 (Afanas'ev and Stesmans, 2000).", "The quick quench leaves defects in some films, such as molecules of water, or silicon with under four anions."], "against_photoemission": "This very pair wasn't compared. In the check's Al₂O₃ on monolayer MoS₂, the insulator's conduction edge over the channel's valence edge is 0.31 eV above one group's measured value, and the barrier for holes is 0.61 eV below one group's measured value. In the check's Al₂O₃ on multilayer MoS₂, the barrier for holes is within 0.1 eV of the median of 2 series of measurements (whose values span 0.0 eV). This design may miss by another amount.", "this_stack": {"electron_barrier_ev": 2.579, "hole_barrier_ev": 2.381, "r2scan_gap_at_one_k_point_ev": 2.09}, "mean_of_all_stacks": {"electron_barrier_ev": 2.237, "hole_barrier_ev": 2.722, "percent_with_a_gap": 100.0}, "partly_crystallised": false, "strongest_bragg_peak_of_the_cations": 0.189, "closest_pair_across_without_hydrogen": {"atoms": "S–O", "angstrom": 2.76}, "hydrogens_on_no_anion": 0, "oxygens_with_two_or_more_hydrogens": 0, "quench_ps": 14.1, "structure_from_learned_potential": {"lattice_angstrom": [[11.0, 0.0, 0.0], [-5.5, 9.526, 0.0], [0.0, 0.0, 25.656]], "sites_fractional": [["Mo", 0.166, 0.6491, 0.0533], ["S", 0.8334, 0.3166, 0.9916], ["S", 0.8339, 0.3174, 0.1124], ["Mo", 0.3323, 0.9839, 0.0534], ["S", 0.9997, 0.6502, 0.9932], ["S", 0.9991, 0.6497, 0.114], ["Mo", 0.1662, 0.1491, 0.0525], ["S", 0.8335, 0.8149, 0.9922], ["S", 0.8328, 0.8159, 0.1132], ["Mo", 0.333, 0.482, 0.0526], ["S", 0.0002, 0.1503, 0.9918], ["S", 0.9997, 0.1496, 0.1129], ["Mo", 0.4997, 0.8149, 0.0519], ["S", 0.1658, 0.4829, 0.9924], ["S", 0.1665, 0.4823, 0.1134], ["Mo", 0.4998, 0.3161, 0.0525], ["S", 0.166, 0.9825, 0.9924], ["S", 0.1662, 0.9841, 0.1138], ["Mo", 0.6669, 0.6481, 0.0529], ["S", 0.3332, 0.3159, 0.992], ["S", 0.333, 0.3156, 0.113], ["Mo", 0.8336, 0.9823, 0.052], ["S", 0.5015, 0.6482, 0.9925], ["S", 0.4996, 0.6493, 0.1131], ["Mo", 0.6664, 0.1495, 0.052], ["S", 0.3321, 0.8181, 0.9931], ["S", 0.3342, 0.8162, 0.1133], ["Mo", 0.8319, 0.4826, 0.0526], ["S", 0.499, 0.1491, 0.992], ["S", 0.5008, 0.1507, 0.1133], ["Mo", 0.0003, 0.8172, 0.0533], ["S", 0.6661, 0.4822, 0.9919], ["S", 0.6655, 0.4818, 0.1134], ["Mo", 1.0, 0.316, 0.0525], ["S", 0.666, 0.9823, 0.9912], ["S", 0.6656, 0.9808, 0.1119], ["O", 0.6089, 0.2058, 0.3793], ["O", 0.2416, 0.5568, 0.3417], ["Al", 0.7181, 0.3722, 0.8411], ["Al", 0.452, 0.1224, 0.8376], ["O", 0.8286, 0.8522, 0.6111], ["O", 0.8217, 0.4981, 0.5383], ["O", 0.3254, 0.4221, 0.4063], ["O", 0.8742, 0.021, 0.4237], ["O", 0.4015, 0.4876, 0.5045], ["Al", 0.5167, 0.0399, 0.237], ["O", 0.8175, 0.9439, 0.8018], ["O", 0.629, 0.8069, 0.529], ["O", 0.5837, 0.0187, 0.5011], ["Y", 0.6543, 0.4264, 0.6078], ["Al", 0.9599, 0.368, 0.4341], ["O", 0.7107, 0.7207, 0.7473], ["O", 0.3867, 0.8363, 0.568], ["Al", 0.6995, 0.1558, 0.63], ["O", 0.6003, 0.8309, 0.6429], ["O", 0.5275, 0.0478, 0.6653], ["O", 0.035, 0.8504, 0.2433], ["O", 0.1312, 0.7317, 0.8797], ["O", 0.7958, 0.3815, 0.7765], ["O", 0.7748, 0.7312, 0.4086], ["O", 0.8632, 0.2689, 0.4883], ["Al", 0.2007, 0.0949, 0.3668], ["O", 0.1079, 0.6164, 0.6207], ["O", 0.5429, 0.1618, 0.2875], ["O", 0.6339, 0.2216, 0.5805], ["Al", 0.8249, 0.9884, 0.6462], ["O", 0.3218, 0.6974, 0.6884], ["Al", 0.2493, 0.3785, 0.4687], ["Al", 0.8753, 0.8221, 0.783], ["O", 0.5902, 0.2656, 0.4841], ["O", 0.1291, 0.2006, 0.3501], ["O", 0.2911, 0.5591, 0.5896], ["O", 0.861, 0.4588, 0.4342], ["Y", 0.9185, 0.612, 0.2842], ["Al", 0.7854, 0.5529, 0.3952], ["O", 0.2569, 0.0169, 0.3178], ["O", 0.3585, 0.6779, 0.9058], ["Al", 0.2497, 0.1644, 0.5431], ["O", 0.6027, 0.4302, 0.8125], ["Al", 0.4354, 0.0801, 0.3457], ["O", 0.1397, 0.4593, 0.4552], ["Al", 0.9405, 0.0716, 0.7515], ["Al", 0.1824, 0.3862, 0.3631], ["Al", 0.6743, 0.8609, 0.754], ["O", 0.9499, 0.6731, 0.3631], ["O", 0.9889, 0.3008, 0.3776], ["O", 0.1726, 0.2157, 0.495], ["Al", 0.5144, 0.1198, 0.5285], ["O", 0.1179, 0.0679, 0.5907], ["Al", 0.7739, 0.0686, 0.2556], ["O", 0.3411, 0.1911, 0.846], ["Al", 0.2068, 0.9, 0.2628], ["Al", 0.2334, 0.6805, 0.5709], ["Al", 0.5862, 0.9176, 0.3299], ["Al", 0.9728, 0.6538, 0.5192], ["O", 0.5674, 0.5724, 0.5951], ["O", 0.9719, 0.7451, 0.4647], ["O", 0.334, 0.3038, 0.5931], ["Al", 0.4813, 0.8621, 0.6758], ["Al", 0.9586, 0.4, 0.7632], ["O", 0.4232, 0.904, 0.3468], ["Al", 0.1519, 0.9428, 0.7178], ["Al", 0.9802, 0.6176, 0.8399], ["O", 0.5685, 0.331, 0.6853], ["O", 0.0841, 0.9512, 0.4058], ["O", 0.7861, 0.9929, 0.7112], ["Al", 0.0705, 0.7849, 0.4074], ["Al", 0.9927, 0.6818, 0.6368], ["O", 0.8471, 0.2707, 0.6663], ["O", 0.1987, 0.7363, 0.4058], ["Y", 0.8049, 0.0509, 0.509], ["Al", 0.9256, 0.1123, 0.3609], ["O", 0.5956, 0.7769, 0.3571], ["Al", 0.401, 0.9094, 0.7783], ["O", 0.0005, 0.758, 0.5735], ["O", 0.1622, 0.7349, 0.2913], ["O", 0.2764, 0.113, 0.6876], ["O", 0.7563, 0.078, 0.3282], ["O", 0.044, 0.8273, 0.6729], ["Al", 0.3912, 0.4796, 0.5727], ["O", 0.0331, 0.973, 0.7576], ["Al", 0.225, 0.6457, 0.4569], ["O", 0.6935, 0.1385, 0.2101], ["Al", 0.46, 0.1536, 0.7012], ["Y", 0.5271, 0.6151, 0.4329], ["O", 0.7273, 0.4638, 0.3338], ["Al", 0.2005, 0.6608, 0.7478], ["O", 0.3933, 0.9415, 0.8472], ["Al", 0.5358, 0.283, 0.4214], ["O", 0.4547, 0.0954, 0.7664], ["O", 0.5829, 0.9297, 0.2608], ["Al", 0.9235, 0.892, 0.4452], ["O", 0.3705, 0.1645, 0.3946], ["O", 0.1353, 0.6538, 0.5127], ["Al", 0.9035, 0.8797, 0.2627], ["Al", 0.4914, 0.8413, 0.5167], ["O", 0.9835, 0.2505, 0.7558], ["O", 0.7826, 0.0735, 0.5963], ["Al", 0.2628, 0.723, 0.3413], ["O", 0.3452, 0.9615, 0.22], ["Al", 0.1928, 0.1948, 0.6446], ["O", 0.6123, 0.2111, 0.8663], ["O", 0.4038, 0.7235, 0.4647], ["O", 0.8528, 0.3759, 0.2802], ["O", 0.9225, 0.9303, 0.5119], ["O", 0.778, 0.712, 0.2864], ["Al", 0.9789, 0.9045, 0.5728], ["Al", 0.6973, 0.2953, 0.3204], ["Al", 0.0052, 0.2823, 0.6846], ["O", 0.8239, 0.5574, 0.6574], ["O", 0.9509, 0.2106, 0.2597], ["O", 0.2326, 0.8465, 0.7442], ["Al", 0.3044, 0.761, 0.8631], ["O", 0.3453, 0.0852, 0.5297], ["O", 0.0647, 0.557, 0.7978], ["O", 0.5322, 0.8878, 0.7445], ["O", 0.1804, 0.3618, 0.6595], ["Al", 0.6474, 0.756, 0.5928], ["Al", 0.2054, 0.539, 0.6542], ["Y", 0.7205, 0.5153, 0.737], ["O", 0.6102, 0.4665, 0.423], ["O", 0.3262, 0.721, 0.7989], ["O", 0.0086, 0.1174, 0.6721], ["Al", 0.7575, 0.7867, 0.3452], ["O", 0.9087, 0.6911, 0.7982], ["O", 0.9016, 0.9545, 0.324], ["O", 0.8536, 0.4941, 0.8787], ["O", 0.8271, 0.9537, 0.2214], ["Al", 0.7709, 0.3622, 0.494], ["O", 0.0813, 0.4916, 0.7097], ["H", 0.742, 0.2257, 0.1911], ["H", 0.9068, 0.3289, 0.2706], ["H", 0.0133, 0.2245, 0.2312], ["H", 0.7654, 0.8943, 0.1941], ["H", 0.3876, 0.6177, 0.89], ["H", 0.3175, 0.2037, 0.8808], ["H", 0.1048, 0.7208, 0.9162], ["H", 0.5054, 0.3776, 0.8239]]}, "structure_after_r2scan": {"lattice_angstrom": [[11.0, 0.0, 0.0], [-5.5, 9.526, 0.0], [0.0, 0.0, 25.656]], "sites_fractional": [["Mo", 0.1685, 0.6391, 0.0518], ["S", 0.8345, 0.3061, 0.9895], ["S", 0.8352, 0.3066, 0.1108], ["Mo", 0.3344, 0.9731, 0.0524], ["S", 0.0017, 0.6402, 0.9915], ["S", 0.0007, 0.6383, 0.1125], ["Mo", 0.168, 0.1391, 0.0512], ["S", 0.8355, 0.8051, 0.9904], ["S", 0.8341, 0.8057, 0.1121], ["Mo", 0.3349, 0.4725, 0.051], ["S", 0.0017, 0.1394, 0.9899], ["S", 0.0009, 0.1394, 0.1117], ["Mo", 0.5011, 0.8049, 0.0505], ["S", 0.1683, 0.4733, 0.9902], ["S", 0.1683, 0.4718, 0.1121], ["Mo", 0.5017, 0.3058, 0.051], ["S", 0.1685, 0.9723, 0.9908], ["S", 0.1681, 0.9737, 0.113], ["Mo", 0.6682, 0.6382, 0.0514], ["S", 0.3347, 0.3054, 0.9901], ["S", 0.3349, 0.3059, 0.1119], ["Mo", 0.8346, 0.9722, 0.0506], ["S", 0.503, 0.6384, 0.9905], ["S", 0.5014, 0.6391, 0.112], ["Mo", 0.6679, 0.1388, 0.0504], ["S", 0.334, 0.8083, 0.9915], ["S", 0.3358, 0.8054, 0.1124], ["Mo", 0.834, 0.4722, 0.0507], ["S", 0.4998, 0.138, 0.9903], ["S", 0.5029, 0.1402, 0.112], ["Mo", 0.0022, 0.8068, 0.0521], ["S", 0.6676, 0.4719, 0.9898], ["S", 0.6681, 0.4717, 0.1121], ["Mo", 0.0018, 0.3062, 0.0508], ["S", 0.6676, 0.9718, 0.9894], ["S", 0.6672, 0.9709, 0.1107], ["O", 0.6072, 0.2084, 0.3795], ["O", 0.2396, 0.5587, 0.3415], ["Al", 0.7203, 0.3769, 0.8422], ["Al", 0.4544, 0.1254, 0.8381], ["O", 0.828, 0.8546, 0.6117], ["O", 0.8196, 0.5004, 0.5387], ["O", 0.3246, 0.4256, 0.4066], ["O", 0.8738, 0.0234, 0.4239], ["O", 0.4012, 0.4901, 0.505], ["Al", 0.515, 0.0422, 0.2376], ["O", 0.8182, 0.9458, 0.8022], ["O", 0.6277, 0.8079, 0.5289], ["O", 0.5829, 0.0207, 0.5014], ["Y", 0.6529, 0.4286, 0.6083], ["Al", 0.959, 0.3704, 0.4348], ["O", 0.7111, 0.7221, 0.7483], ["O", 0.3841, 0.8376, 0.5674], ["Al", 0.6988, 0.1576, 0.63], ["O", 0.5983, 0.8322, 0.643], ["O", 0.5265, 0.0492, 0.6655], ["O", 0.0345, 0.8548, 0.2425], ["O", 0.1348, 0.7361, 0.8797], ["O", 0.7976, 0.3857, 0.7777], ["O", 0.7744, 0.7345, 0.4088], ["O", 0.8628, 0.2713, 0.4891], ["Al", 0.1991, 0.0974, 0.3669], ["O", 0.1061, 0.6173, 0.6209], ["O", 0.5413, 0.1658, 0.2876], ["O", 0.6324, 0.2234, 0.5808], ["Al", 0.8256, 0.9918, 0.6465], ["O", 0.321, 0.6997, 0.689], ["Al", 0.2492, 0.3816, 0.4691], ["Al", 0.8763, 0.8245, 0.7837], ["O", 0.5893, 0.2666, 0.4842], ["O", 0.1281, 0.2036, 0.3503], ["O", 0.2904, 0.5617, 0.59], ["O", 0.8597, 0.4607, 0.435], ["Y", 0.9163, 0.6147, 0.2853], ["Al", 0.7849, 0.5563, 0.3965], ["O", 0.2558, 0.0206, 0.3176], ["O", 0.3604, 0.676, 0.9046], ["Al", 0.2485, 0.1668, 0.5436], ["O", 0.6054, 0.4353, 0.8136], ["Al", 0.4336, 0.0836, 0.3458], ["O", 0.139, 0.4618, 0.4555], ["Al", 0.9409, 0.0732, 0.7513], ["Al", 0.1813, 0.3888, 0.3636], ["Al", 0.6747, 0.8625, 0.7549], ["O", 0.9491, 0.6751, 0.3641], ["O", 0.9877, 0.3034, 0.3782], ["O", 0.1716, 0.219, 0.4958], ["Al", 0.5129, 0.1212, 0.5288], ["O", 0.1177, 0.0696, 0.5914], ["Al", 0.7726, 0.0722, 0.2557], ["O", 0.3389, 0.1886, 0.8463], ["Al", 0.2049, 0.9022, 0.2628], ["Al", 0.2313, 0.6816, 0.5711], ["Al", 0.5853, 0.921, 0.3305], ["Al", 0.9712, 0.6556, 0.5195], ["O", 0.5668, 0.5746, 0.5956], ["O", 0.9698, 0.7469, 0.465], ["O", 0.3336, 0.306, 0.5936], ["Al", 0.481, 0.8638, 0.6764], ["Al", 0.9598, 0.4022, 0.7645], ["O", 0.4216, 0.9074, 0.3468], ["Al", 0.1526, 0.9449, 0.7183], ["Al", 0.9824, 0.6214, 0.8404], ["O", 0.5691, 0.333, 0.6859], ["O", 0.0834, 0.9535, 0.4061], ["O", 0.7859, 0.9927, 0.7114], ["Al", 0.0704, 0.7875, 0.408], ["Al", 0.9914, 0.6834, 0.637], ["O", 0.8467, 0.2718, 0.6662], ["O", 0.1977, 0.7381, 0.406], ["Y", 0.8039, 0.0529, 0.5088], ["Al", 0.9248, 0.1153, 0.3614], ["O", 0.5954, 0.781, 0.3577], ["Al", 0.4031, 0.9123, 0.7789], ["O", 0.9989, 0.7599, 0.5737], ["O", 0.1598, 0.738, 0.2919], ["O", 0.2771, 0.1152, 0.6883], ["O", 0.756, 0.0811, 0.3283], ["O", 0.046, 0.8285, 0.6735], ["Al", 0.3907, 0.4819, 0.5732], ["O", 0.0333, 0.9748, 0.7577], ["Al", 0.224, 0.648, 0.4571], ["O", 0.6904, 0.1397, 0.2093], ["Al", 0.4604, 0.1553, 0.7016], ["Y", 0.5272, 0.6184, 0.4338], ["O", 0.7252, 0.4676, 0.3349], ["Al", 0.2013, 0.6637, 0.7483], ["O", 0.3983, 0.9446, 0.848], ["Al", 0.5345, 0.2858, 0.422], ["O", 0.4573, 0.0985, 0.767], ["O", 0.582, 0.9333, 0.2614], ["Al", 0.923, 0.8944, 0.4457], ["O", 0.3694, 0.1684, 0.3944], ["O", 0.1332, 0.6548, 0.5129], ["Al", 0.9034, 0.8834, 0.2629], ["Al", 0.4905, 0.8432, 0.5168], ["O", 0.9833, 0.2524, 0.7563], ["O", 0.7817, 0.0748, 0.5963], ["Al", 0.2611, 0.725, 0.3414], ["O", 0.344, 0.963, 0.2201], ["Al", 0.1929, 0.1973, 0.6452], ["O", 0.6135, 0.2163, 0.8676], ["O", 0.403, 0.726, 0.4646], ["O", 0.848, 0.3784, 0.2797], ["O", 0.922, 0.933, 0.5123], ["O", 0.7783, 0.7162, 0.287], ["Al", 0.978, 0.9068, 0.5732], ["Al", 0.6946, 0.2996, 0.321], ["Al", 0.0053, 0.2858, 0.685], ["O", 0.8225, 0.56, 0.6578], ["O", 0.949, 0.2155, 0.2588], ["O", 0.2341, 0.85, 0.7453], ["Al", 0.3078, 0.7641, 0.8634], ["O", 0.344, 0.0876, 0.5297], ["O", 0.0666, 0.5598, 0.7985], ["O", 0.5335, 0.8904, 0.7447], ["O", 0.1811, 0.3648, 0.66], ["Al", 0.6467, 0.7584, 0.593], ["Al", 0.2051, 0.5414, 0.6545], ["Y", 0.7202, 0.5176, 0.7373], ["O", 0.6097, 0.4695, 0.4244], ["O", 0.3278, 0.7236, 0.7991], ["O", 0.009, 0.1204, 0.6729], ["Al", 0.7571, 0.7905, 0.3456], ["O", 0.9104, 0.6941, 0.7988], ["O", 0.9012, 0.9584, 0.3241], ["O", 0.8567, 0.4985, 0.8796], ["O", 0.8246, 0.9562, 0.2217], ["Al", 0.7696, 0.3636, 0.4949], ["O", 0.0807, 0.4929, 0.7103], ["H", 0.7383, 0.2331, 0.1949], ["H", 0.9047, 0.3341, 0.2707], ["H", 0.012, 0.23, 0.2305], ["H", 0.7587, 0.8943, 0.1959], ["H", 0.3944, 0.6218, 0.887], ["H", 0.3113, 0.2006, 0.8804], ["H", 0.1088, 0.7284, 0.9162], ["H", 0.5083, 0.3849, 0.8249]]}, "definitions": "The barrier for holes is the channel's valence edge less the insulator's, and that for electrons is the insulator's conduction edge less the channel's. By our own rule, the glass's valence edge passes over one filled level for every 20 anions, which in oxides usually puts it 0.2 to 0.7 eV under the highest, and with nitrogen can put it further. Its conduction edge passes over up to as many empty levels that are spread over fewer than ten atoms.", "run_times": ["r²SCAN and HSE06 on the channel in our DFT code, 2 runs (3 to 12 atoms): 8 to 30 s each on 16 vCPUs (AMD EPYC, Intel Xeon).", "melt, quench and vibrations of the glass with PET-MAD, 6 runs (120 atoms): 1,290 to 1,602 s each on 4 vCPUs (Intel Xeon).", "r²SCAN relaxation of the glass in our DFT code, 6 runs (120 atoms): 128 to 296 s each on 16 vCPUs (AMD EPYC, Intel Xeon).", "levels of the glass in our DFT code, once with HSE06 and twice with dielectric-dependent PBE0, 6 runs (120 atoms): 147 to 430 s each on 16 vCPUs (AMD EPYC, Intel Xeon).", "melt and quench of the film with PET-MAD, 16 runs (142 atoms): 984 to 2,576 s each on 4 vCPUs (AMD EPYC, Intel Xeon).", "relaxation of the sheet on the film with PET-MAD and D3, 16 runs (178 atoms): 460 to 798 s each on 4 vCPUs (AMD EPYC, Intel Xeon).", "r²SCAN+rVV10 relaxation of the stack in our DFT code, 16 runs (178 atoms): 43 to 178 s each on 16 vCPUs (AMD EPYC, Intel Xeon)."]}